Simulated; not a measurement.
{"formula": "TiPtCuAu", "space_group": "I-4m2", "property": "plasma frequency and Fermi velocity", "method": {"name": "r²SCAN", "program": "The DFT code and BoltzTraP2 26.3.1", "known_error": "In our tests on 28 metals, its plasma frequencies missed the measured ones by 13% in the median and were mostly too high, most of all in the magnets Fe and FeSn, at 1.7 and 2.6 times the measured."}, "notes": ["BoltzTraP2 interpolated the bands from 5517 irreducible k-points. The sums over the Fermi surface are at 300 K, without spin–orbit coupling. The plasma frequency is Drude's, unscreened. All electrons are taken to have one mean free path λ, which isn't calculated. Correlations that make electrons heavier are left out."], "structure": {"cell": {"a": 3.929, "c": 7.66}, "sites": [["Ti", "2a", 0, 0, 0], ["Pt", "2c", 0, 0.5, 0.25], ["Cu", "2b", 0, 0, 0.5], ["Au", "2d", 0, 0.5, 0.75]], "relaxed_in": "r²SCAN", "starting_structure": "a calculated one from the Alexandria database"}, "values": {"plasma_frequency_eV": 2.05, "rms_fermi_velocity_1e5_m_per_s": 2.67, "resistivity_times_mean_free_path_1e-16_ohm_m2": 41.8, "lowest_plasma_frequency_eV": 1.17, "highest_plasma_frequency_eV": 2.37, "resistivity_times_mean_free_path_along_best_axis_1e-16_ohm_m2": 33.9, "resistivity_times_mean_free_path_along_worst_axis_1e-16_ohm_m2": 78.2}, "ground_state": {"method": "r²SCAN", "program": "dft", "energy_above_hull_meV_per_atom": 82, "magnetic_order": "none"}, "notes_on_the_results": {"notes": ["The plasma frequency is 2.37 eV in the ab plane and 1.17 along c, with a root mean square of 2.05. On their own k-mesh, these sums have 0.33 states per eV and atom at the Fermi level.", "The resistivity times λ is 33.9 × 10⁻¹⁶ Ω m² in the ab plane and 78.2 along c, with a harmonic mean of 41.8.", "The remaining notes are on the crystal's structure and ground state.", "Spin–orbit coupling takes the ground state's density of states at the Fermi level from 0.40 to 0.13 per eV per atom."]}, "run_times": {"this_property": ["r²SCAN single point with band energies, 7 runs (4 atoms, 800 k-points): from 11 s (bands at 114 k-points) to 35 s (bands at 725 k-points) on 4 vCPUs, summing to 2.4 min.", "r²SCAN single point with band energies, 4 runs (4 atoms, 800 k-points): from 10 s (bands at 1,839 k-points) to 25 s (bands at 2,041 k-points) on 16 vCPUs, summing to 65 s.", "BoltzTraP2, band interpolation and Boltzmann transport, 4 runs (4 atoms, 5 bands): from 8 s (114 irreducible k-points) to 43 s (2,041 irreducible k-points) on 4 vCPUs (AMD EPYC), summing to 74 s.", "BoltzTraP2, band interpolation and Boltzmann transport (4 atoms, 5 bands, 5,517 irreducible k-points): 2.1 min on 32 vCPUs (AMD EPYC).", "Together these used 1.7 vCPU-hours."]}}